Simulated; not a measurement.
{"property": "adsorption energy beyond DFT", "adsorbate": "AlMe2Cl", "adsorbate_name": "chlorodimethylaluminium", "adsorbate_formula": "C2H6AlCl", "surface": "bare β-Ga₂O₃(010)", "series": ["Adsorption of the methylaluminium chlorides on bare β-Ga₂O₃(010), changing the number of Cl", "Adsorption of compounds of Al on bare β-Ga₂O₃(010), changing the ligands", "Adsorption of AlMe2Cl on bare oxides, changing the oxide", "Adsorption of AlMe2Cl on β-Ga₂O₃(010), changing how the surface is ended"], "definition": "The energy of the slab with one adsorbate, less those of the relaxed clean slab and the free adsorbate, so that a negative one means binding. It has no zero-point, thermal or spin–orbit term.", "slab": "The slab was cut from the bulk crystal, with 6 planes, of which the lowest 2 are held. Its back is bare and relaxed. Its cell has 48 Ga and 72 O, and one adsorbate on one side, which is 0.73 per nm².", "structures": "A value beyond DFT is from single points on r²SCAN+rVV10's lattice and structures, and not at its own minimum. The structure with the adsorbate is the lowest found in which it stays whole, from poses that learned potentials proposed. Its Al is bonded to 2 O of the surface; its Cl is bonded to 1 Ga of the surface; 1 of its C is bonded to 1 Ga of the surface.", "methods": {"RPA": "Exact exchange and the RPA's correlation on PBEsol's orbitals, with PAW, cutoffs of 570 eV for the orbitals and 200 eV for the response, and the DFT code's own corrections for that cutoff and for the mesh. It takes the whole slab, without spin, in a cell 22 Å high, with the Γ point, and the free adsorbate in a box. rSE adds renormalised single excitations.", "the functionals": "Plane-wave PAW DFT, with a dipole correction and Gaussian smearing of 0.01 eV, extrapolated to none. r²SCAN+rVV10 relaxed the slabs at a cutoff of 570 eV with the Γ point. rev-vdW-DF2, RPBE-D3, HSE06-D3 and ωB97M-V are self-consistent single points on those structures, at 510 eV (570 for ωB97M-V). D3 is the dftd3 library's, with zero damping for RPBE and Becke–Johnson damping for HSE06. The free adsorbate is in a box, at Γ, relaxed from a conformer that the learned potential OrbMol chose. The DFT code's cutoffs are the middle of a smooth edge, and its single points have its search for lower electronic states. The slab's runs have no spin, and that with the adsorbate was tested for a magnetic state."}, "known_errors": {"beyond DFT": "This sort of face and adsorbate is unchecked against measurements. Against 25 measured energies of small molecules on bare MgO, TiO₂ and ZnO, RPA+rSE erred by 0.15 eV (24%) on average, nearly all by binding too strongly, which met our marks; RPA erred by 0.09 eV (15%) on average, which met our marks; r²SCAN+rVV10 erred by 0.12 eV (20%) in the same cases. In 76 adsorptions on covalent faces, mostly weak ones (with a median of 0.4 eV), correcting a cluster to CCSD(T) moved RPA+rSE by 0.03 eV (6%) on average, and the RPA alone lay 0.09 eV (17%) from the result. In tests of convergence alone, a finer mesh or a higher response cutoff moved the RPA by 0.01 eV (1%) on average.", "the functionals": "Against 25 measured energies of small molecules on bare MgO, TiO₂ and ZnO, r²SCAN+rVV10 passed our check. It missed them by 0.12 eV on average (20% of their mean), always binding too strongly, and changes between like cases by 0.08 eV (23%). The other methods' errors in the energies were 9% in rev-vdW-DF2, 17% in RPBE-D3, 24% in HSE06-D3 and 19% in ωB97M-V. None of those adsorbates had Al or Cl, so this case counts as unchecked. In 76 adsorptions of molecules on silicon and, less often, its oxide and nitride, mostly weak ones, the mean differences from our values corrected to CCSD(T) were 8% (0.05 eV) for r²SCAN+rVV10, 10% for rev-vdW-DF2, 12% for ωB97M-V, 15% for RPBE-D3 and 17% for HSE06-D3. In 70 random cases, two searches that were at least as thorough as this one differed by over 0.05 eV in five (by up to 1.2 eV, or about 50%), and in a sixth only one of them found a minimum with the molecule whole. So a lower structure is missed in a few per cent or more. In 25 cases, 1.3 to 2 times the area moved the energy by 0.02 eV on average (1%), and 0.19 at most. In 27 cases on nine crystalline faces, a slab half as thick again moved it by 0.01 eV on average (1%) and 0.08 at most, but on rutile TiO₂(110) the thickness moved it by up to 0.3 eV (12%)."}, "notes": ["The energies count from a single molecule, but its vapour can be largely dimers or larger clusters, from which it would bind less strongly.", "The energies here count from a higher, metastable form.", "In r²SCAN+rVV10 the search also met a lower product of a reaction, so the whole adsorbate is at best metastable."], "adsorption_energy_eV": {"RPA+rSE": -2.9, "RPA": -2.74, "r²SCAN+rVV10": -3.15, "rev-vdW-DF2": -2.62, "RPBE-D3": -2.28, "HSE06-D3": -3.18, "ωB97M-V": -3.12}, "agreement": "All the methods agree on the sign.", "parts_of_RPA+rSE_eV": {"without_correlation": -1.56, "RPA_correlation": -1.18, "single_excitations": -0.16}, "structure": {"about": "In Å, from the slab's nearest atom, with z along the outward normal.", "cell_ang": [[11.595, 0.0, 0.0], [-2.913, 11.854, 0.0], [0.0, 0.0, 29.0]], "adsorbate": ["Al 1.17 0.08 1.34", "C 1.37 -2.18 1.57", "H 1.99 -1.53 2.21", "H 2.12 -2.88 1.20", "H 0.71 -2.68 2.28", "C 0.14 0.15 3.01", "H -0.61 -0.64 3.06", "H -0.39 1.11 3.08", "H 0.76 0.07 3.91", "Cl 2.20 2.16 1.98"], "nearest_atoms_of_the_slab": ["O 0.00 0.00 0.00", "O 2.66 0.09 0.14", "Ga 0.22 -1.98 -0.14", "O 3.16 -4.29 0.07", "Ga 2.88 1.99 -0.18", "Ga 1.53 -4.77 -0.30", "O -0.02 -3.93 -0.12", "O 3.01 3.92 -0.18", "O 1.40 -1.99 -1.62", "Ga 0.05 1.03 -1.49", "Ga 2.90 -0.95 -1.38", "Ga 1.42 4.70 -0.31", "O 1.59 2.02 -1.60", "Ga 4.23 -4.04 -1.43", "O 4.39 -2.07 -1.53", "O -0.18 4.12 0.04", "O -2.89 0.06 0.09", "O 5.76 -3.62 0.05"]}, "run_times": ["the RPA on PBEsol's orbitals, in the DFT code, 2 runs (120 to 130 atoms): 61 to 74 s each on one H200.", "the RPA on PBEsol's orbitals, for the free adsorbate, in the DFT code (10 atoms): 28 s on one H100."]}